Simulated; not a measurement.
{"formula": "Rh4IrPt3", "space_group": "C2/m", "property": "orbital make-up of the electronic states", "method": {"name": "r²SCAN, with Löwdin's projections of the states", "program": "our DFT code", "known_error": "In our tests on 61 crystals, our DFT code and VASP agreed within 0.05 eV on a centre and 1 point on a share nine times in ten, but another choice of orbitals often changes a share by 10 to 60% of itself, and typically moves a centre by 0.1 eV, or by 0.3 for an early metal's d and 0.7 for a metal's p."}, "notes": ["Our DFT code projects the states on free atoms' orbitals, made orthogonal by Löwdin's method, and our own script averages over energy, so counts and shares are approximate.", "A shell's centre is the mean energy of the middle 80% of its filled states, over all its element's atoms, and its marks are the means around their 10% and 90% points. Its count includes its share of the bonds, so a formally empty shell has one too.", "Energies are from the Fermi level, and states are counted down to −12 eV. A shell may have gaps between its marks, so its centre is a mean and needn't be a level. Weight in a distant band can pull a mark far out, and the centre too.", "Densities of states are of both spins, and are converged to about 5%, except beside narrow peaks and in dips. Those at the Fermi level are averaged over about 0.1 eV, so beside a steep edge they take in its tail.", "The rest of the states lies in shells that aren't named, such as most elements' outer s, or in no orbital, as between the atoms. Most metals' empty p shells aren't projected on, so their neighbours' counts and shares take in part of that weight.", "These states are calculated without spin–orbit coupling, which would split Ir 5d and Pt 5d."], "structure": {"cell": {"a": 8.628, "b": 3.852, "c": 7.725, "beta": 116.6}, "sites": [["Rh", "4i", 0.2501, 0, 0.3728], ["Rh", "4i", 0.25, 0, 0.8772], ["Ir", "2a", 0, 0, 0], ["Pt", "2c", 0, 0, 0.5], ["Pt", "4i", 0.4984, 0, 0.7544]], "relaxed_in": "r²SCAN", "starting_structure": "a calculated one from the Alexandria database"}, "values": {"filled_shells": {"Rh 4d": {"electrons_per_atom": 8.2, "centre_eV": -2.98, "lower_mark_eV": -5.9, "upper_mark_eV": -0.6}, "Ir 5d": {"electrons_per_atom": 7.8, "centre_eV": -3.67, "lower_mark_eV": -6.3, "upper_mark_eV": -0.9}, "Pt 5d": {"electrons_per_atom": 8.8, "centre_eV": -3.98, "lower_mark_eV": -6.3, "upper_mark_eV": -1.1}}, "states_at_the_fermi_level_per_eV_per_atom": 1.37, "mean_states_per_eV_per_atom_in_ranges_from_the_fermi_level": {"−1.5 to 0 eV": 1.2, "−0.3 to 0 eV": 1.21, "0 to 0.3 eV": 1.6, "0 to 1.5 eV": 0.9}, "shares_at_the_fermi_level_percent": {"Rh 4d": 55, "Pt 5d": 28, "Ir 5d": 12, "the rest": 4}, "states_at_the_fermi_level_per_eV_per_atom_of_its_element": {"Rh 4d": 1.52, "Ir 5d": 1.33, "Pt 5d": 1.04}}, "ground_state": {"method": "r²SCAN", "program": "our DFT code", "energy_above_hull_meV_per_atom": 18, "magnetic_order": "none"}, "notes_on_the_results": {"notes": ["Within 1.5 eV of the Fermi level the density of states, per eV and atom and averaged over about 0.1 eV, is highest (1.76) at +0.30 eV. Within 1.5 eV of the Fermi level it is lowest (0.24) at the upper end of that range."]}, "run_times": {"this_property": ["Our DFT code, r²SCAN single point with density of states (8 atoms, 11×11×11 k-mesh, 20×20×20 k-mesh for the density of states): 91 s on 16 vCPUs (AMD EPYC)."]}}